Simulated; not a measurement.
{"formula": "Ca2Ag3Zn4Al", "space_group": "P-4m2", "property": "plasma frequency and Fermi velocity", "method": {"name": "r²SCAN", "program": "The DFT code and BoltzTraP2 26.3.1", "known_error": "In our tests on 28 metals, its plasma frequencies missed the measured ones by 13% in the median and were mostly too high, most of all in the magnets Fe and FeSn, at 1.7 and 2.6 times the measured."}, "notes": ["BoltzTraP2 interpolated the bands from 654 irreducible k-points. The sums over the Fermi surface are at 300 K, without spin–orbit coupling. The plasma frequency is Drude's, unscreened. All electrons are taken to have one mean free path λ, which isn't calculated. Correlations that make electrons heavier are left out."], "structure": {"cell": {"a": 4.143, "c": 11.593}, "sites": [["Ca", "2g", 0, 0.5, 0.2442], ["Ag", "1a", 0, 0, 0], ["Ag", "2g", 0, 0.5, 0.6403], ["Zn", "1c", 0.5, 0.5, 0.5], ["Zn", "1d", 0, 0, 0.5], ["Zn", "2g", 0, 0.5, 0.8613], ["Al", "1b", 0.5, 0.5, 0]], "relaxed_in": "r²SCAN", "starting_structure": "a calculated one from the Alexandria database"}, "values": {"plasma_frequency_eV": 5.56, "rms_fermi_velocity_1e5_m_per_s": 7.04, "resistivity_times_mean_free_path_1e-16_ohm_m2": 12.2, "lowest_plasma_frequency_eV": 3.95, "highest_plasma_frequency_eV": 6.21, "resistivity_times_mean_free_path_along_best_axis_1e-16_ohm_m2": 10.0, "resistivity_times_mean_free_path_along_worst_axis_1e-16_ohm_m2": 22.1}, "ground_state": {"method": "r²SCAN", "program": "dft", "energy_above_hull_meV_per_atom": 60, "magnetic_order": "none"}, "notes_on_the_results": {"notes": ["The plasma frequency is 6.21 eV in the ab plane and 3.95 along c, with a root mean square of 5.56. On their own k-mesh, these sums have 0.47 states per eV and atom at the Fermi level.", "The resistivity times λ is 10.0 × 10⁻¹⁶ Ω m² in the ab plane and 22.1 along c, with a harmonic mean of 12.2."]}, "run_times": {"this_property": ["r²SCAN single point with band energies (10 atoms, 256 k-points, bands at 50 k-points): 34 s on 4 vCPUs (Intel Xeon).", "r²SCAN single point with band energies, 6 runs (10 atoms, 256 k-points): from 12 s (bands at 105 k-points) to 34 s (bands at 320 k-points) on 16 vCPUs (AMD EPYC), summing to 2.3 min.", "BoltzTraP2, band interpolation and Boltzmann transport, 4 runs (10 atoms, 9 bands): from 9 s (50 irreducible k-points) to 16 s (270 irreducible k-points) on 4 vCPUs (AMD EPYC), summing to 51 s.", "Together these used 42 vCPU-minutes."]}}